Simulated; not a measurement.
{"formula": "Y8Ru3Au2", "space_group": "Cmmm", "property": "plasma frequency and Fermi velocity", "method": {"name": "r²SCAN", "program": "The DFT code and BoltzTraP2 26.3.1", "known_error": "In our tests on 28 metals, its plasma frequencies missed the measured ones by 13% in the median and were mostly too high, most of all in the magnets Fe and FeSn, at 1.7 and 2.6 times the measured."}, "notes": ["BoltzTraP2 interpolated the bands from 2000 irreducible k-points. The sums over the Fermi surface are at 300 K, without spin–orbit coupling. The plasma frequency is Drude's, unscreened. All electrons are taken to have one mean free path λ, which isn't calculated. Correlations that make electrons heavier are left out."], "structure": {"cell": {"a": 9.764, "b": 13.879, "c": 4.871}, "sites": [["Y", "4i", 0, 0.1161, 0], ["Y", "4i", 0, 0.3814, 0], ["Y", "8q", 0.2483, 0.383, 0.5], ["Ru", "2c", 0.5, 0, 0.5], ["Ru", "4g", 0.2508, 0, 0], ["Au", "4j", 0, 0.2498, 0.5]], "relaxed_in": "r²SCAN", "starting_structure": "a calculated one from the Alexandria database"}, "values": {"plasma_frequency_eV": 2.89, "rms_fermi_velocity_1e5_m_per_s": 3.5, "resistivity_times_mean_free_path_1e-16_ohm_m2": 22.1, "lowest_plasma_frequency_eV": 2.67, "highest_plasma_frequency_eV": 3.11, "resistivity_times_mean_free_path_along_best_axis_1e-16_ohm_m2": 21.0, "resistivity_times_mean_free_path_along_worst_axis_1e-16_ohm_m2": 23.7}, "ground_state": {"method": "r²SCAN", "program": "dft", "energy_above_hull_meV_per_atom": 66, "magnetic_order": "none"}, "notes_on_the_results": {"notes": ["The plasma frequency is 3.11 eV along b, 2.88 along a and 2.67 along c, with a root mean square of 2.89. On their own k-mesh, these sums have 0.66 states per eV and atom at the Fermi level.", "The resistivity times λ is 21.0 × 10⁻¹⁶ Ω m² along a, 21.9 along b and 23.7 along c, with a harmonic mean of 22.1."]}, "run_times": {"this_property": ["r²SCAN single point with band energies, 10 runs (13 atoms, 128 k-points): from 11 s (bands at 48 k-points) to 75 s (bands at 1,000 k-points) on 16 vCPUs, summing to 6.7 min.", "BoltzTraP2, band interpolation and Boltzmann transport, 5 runs (13 atoms, 8 bands): from 3 s (48 irreducible k-points) to 25 s (2,000 irreducible k-points) on 4 vCPUs (AMD EPYC), summing to 42 s.", "Together these used 1.8 vCPU-hours."]}}